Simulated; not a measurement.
{"formula": "LiF", "space_group": "Fm-3m", "property": "sound speeds, the Debye temperature, and rough estimates of the thermal conductivity", "method": {"name": "Christoffel's equation for sound, starting from the crystal as relaxed in PBE", "program": "dft", "run_in": "PBE", "by_quantity": ["Debye temperature, longitudinal speed of sound, transverse speed of sound: PBE, from the elastic constants"], "in_general": "The elastic constants, from strained cells in the ground state's own method, give the speeds and the Debye temperature. Cahill's model gives the conductivity of a glass, and Slack's formula a rough one for the crystal, with no scattering calculated and the anharmonicity guessed from Poisson's ratio. In our test on 51 measured crystals, with r²SCAN's elastic constants, Slack's was typically off by a factor of 2.6, either way. The ground state's own program gives the stresses. Our own scripts fit the elastic constants to them, and apply the published formulas."}, "structure": {"cell": {"a": 4.068}, "sites": [["Li", "4a", 0, 0, 0], ["F", "4b", 0.5, 0.5, 0.5]], "relaxed_in": "PBE", "starting_structure": "a measured one from the Crystallography Open Database"}, "values": {"longitudinal_sound_speed_of_a_polycrystal_in_km/s": 7.09, "shear_sound_speed_of_a_polycrystal_in_km/s": 4.25, "Debye_mean_of_the_sound_speeds_in_km/s": 4.66, "highest_sound_speed_in_any_direction_in_km/s": 7.59, "lowest_sound_speed_in_any_direction_in_km/s": 3.48, "acoustic_impedance_of_a_polycrystal_in_MRayl": 18.2, "Debye_temperature_from_the_elastic_constants_in_K": 681, "least_lattice_thermal_conductivity_at_300_K_by_Cahill's_model_in_W/(m_K)": 1.58, "lattice_thermal_conductivity_at_300_K_by_Slack's_formula_in_W/(m_K)": 30.5}, "notes_on_the_results": {"notes": ["Sound, from the elastic constants by the DFT code's PBE: in a polycrystal 7.09 km/s lengthwise and 4.25 in shear, from a bulk modulus of 67.2 GPa, a shear modulus of 46.2 GPa and a density of 2.56 g/cm³. Its acoustic impedance is 18.2 MRayl.", "The three waves' speeds in km/s are 6.51, 4.85 and 4.85 along a. Over all directions they range from 3.48 to 7.59.", "Debye temperature: 681 K, from a mean speed of 4.66 km/s, which is over the single crystal's directions and weights the slowest waves most.", "Cahill's model gives 1.58 W/(m K) at 300 K for the conductivity that its lattice would have as a glass, which is roughly the least that it could have.", "Slack's formula gives 31 W/(m K) at 300 K, for 2 atoms in the primitive cell and a Grüneisen parameter of 1.37, which is only guessed from Poisson's ratio, 0.22. No scattering of phonons was calculated."]}, "run_times": {"this_calculation": ["PBE relaxation in a fixed cell for the elastic constants, 2 runs (2 atoms, 10×10×10 k-mesh, 1 step): 3 s each on 4 vCPUs (Intel Xeon)."]}}